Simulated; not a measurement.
{"formula": "CeMg2", "space_group": "Fd-3m", "property": "magnetic ground state among collinear orders", "method": {"name": "r²SCAN", "program": "dft", "known_error": "On compounds of Ce, Yb and the actinides in our tests, it told rightly whether a magnet has a net moment or is an antiferromagnet in 29 of 41, and gave moments to 30 of 43 that have no magnetic order."}, "notes": ["The moments are spins alone, and a site's is that within a sphere whose radius is about 0.4 of its atom's shortest bond.", "r²SCAN leaves the 4f electron of trivalent Ce at the Fermi level, which can make an insulator a metal. A partly filled 4f shell has several states in r²SCAN, and a calculation can end in one that is up to 0.1 eV per atom above the lowest.", "r²SCAN can give a metal moments that are too large, or that the real one lacks, and can choose the wrong order.", "The moment on Ce is the spin alone, without the orbital moment, which opposes the spin and is usually larger."], "caution": "Some of these results are doubtful; see the notes after them.", "structure": {"origin_choice": 2, "cell": {"a": 8.722}, "sites": [["Ce", "8a", 0.125, 0.125, 0.125], ["Mg", "16d", 0.5, 0.5, 0.5]], "relaxed_in": "r²SCAN", "starting_structure": "a calculated one from the Materials Project"}, "values": {"magnetic_order": "antiferromagnetic", "kind_of_order_is_decided_in_this_method": false, "net_moment_μB_per_formula_unit": 0.0, "site_moments_μB": {"Ce": [1.18, -1.18]}, "list_of_orders_from_another_structure_or_filling": [{"order": "the ground state's order (spins opposed in half of the Ce–Ce pairs at 3.76 Å)", "energy_meV_per_magnetic_atom": -159}, {"order": "spins opposed in 1/4 of the Ce–Ce pairs at 3.76 Å", "energy_meV_per_magnetic_atom": -43}, {"order": "spins opposed in 3/4 of the Ce–Ce pairs at 3.76 Å", "energy_meV_per_magnetic_atom": -18.0}, {"order": "parallel spins", "energy_meV_per_magnetic_atom": 0}, {"order": "spins opposed in all of the Ce–Ce pairs at 3.76 Å", "energy_meV_per_magnetic_atom": 55}]}, "ground_state": {"method": "r²SCAN", "program": "dft", "energy_above_hull_meV_per_atom": 20}, "notes_on_the_results": {"notes": ["By their coarse meshes of k-points, the list's energies can be several meV off.", "The runs in the list of orders had another structure, spin state or filling of the orbitals than the ground state, so their energies don't measure the coupling of its spins.", "The magnetic order is undecided, since the states that were compared may fill their orbitals differently. The values are for the one that ends lowest. Spins are opposed in half of the Ce–Ce pairs at 3.78 Å. The spins form alternating (110) layers, 3.1 Å apart.", "This is the lowest state found from six collinear starts. The list's distances and energies, per Ce, are from rougher runs with fewer k-points, on the structure to which parallel spins first relaxed. With the two compared states relaxed and with the full k-points, this state lies 102 meV per Ce below parallel spins. The list leaves out the state without moments, which lies at +227.", "In our runs on such 4f spins, the parallel order and the best opposed one mostly lie within a few meV, so a difference this large probably comes from another filling of the 4f orbitals. So the order is in doubt.", "Parallel spins gain 60 meV per Ce by a distortion that changes the crystal's symmetry, to which an opposed order led, and the comparison allows for that. Much of that gain may come from another filling of the f orbitals, and not from the atoms' moves.", "In its magnetic order, a distortion strains the crystal by up to 0.3% and shifts atoms by up to 0.01 Å, which is averaged out in the structure that is given."]}}